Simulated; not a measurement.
{"film": "amorphous GeS₂", "guest": "Be", "method": "Plane-wave PAW DFT in our DFT code, at Γ, in fixed periodic cells with one added atom of the guest. Many starts were proposed by a learned potential, and r²SCAN found every structure here, with a cutoff of 330 eV, coarse grids and a held total spin. Energies are single points at those structures, with a free spin and the program's search for lower electronic states, in r²SCAN, r²SCAN+rVV10 and PBEsol at 570 eV, and in HSE06 and DD-PBE0 at 510 eV. (The cutoffs are smooth, and the program's warnings quote their upper ends, 10% higher.) Another method may prefer another site, spin or path than r²SCAN's. DD-PBE0 is PBE0 with 1/ε∞ of exact exchange, here 0.23. A full shell with a wide gap was tested for a magnetic state only in r²SCAN. There is no spin–orbit coupling, and no thermal or zero-point term. A cell's highest filled and lowest empty Kohn–Sham levels are given where they lie at the guest, shifted for its images, which can put them outside the gap.", "cells": "The film is modelled by 6 periodic cells, with no surface, which were chosen from 10 for a low energy and a wide gap. First a learned NEP potential quenched them from the melt at a median rate of about 0.5 K/ps under 0.3 GPa, and the learned PET-MAD-S 1.6 annealed those. r²SCAN, in an earlier build of our DFT code, then aged each by keeping whichever of over 100 local disturbances lowered it, and r²SCAN+rVV10 relaxed it to zero stress. This record uses 2 of them. ", "check_against_measurements": "We found no measured energy of solution or charge level to check these against. In As₂Se₃, cells with Cu, Ag or Au are stablest at −1 at mid-gap, while tracers of all three drift as about +1 in the real glass. In HSE06, +1 lies under 0.1 eV higher (4% of the gap or less). The guest's Bader charge is nearly the same at both, so the glass holds the two further electrons. Ten ions' bonds in silica, two silicate glasses and As₂Se₃ were a mean of 3.7% from those in X-ray absorption, and mostly too long, which missed our mark of 3%. The measured ions have compensating charges nearby, which these lack, and six are in a glass of another composition.", "known_errors": "Cells scatter by a median 0.14 eV, and in 10 trials another seed's first search moved the stablest energy by a mean of 0.15 eV (each about 6% of a typical one), and at worst by 0.65 eV. In cells four times as large, 9 energies at charge +1 moved by a mean of 0.02 eV (about 1%), 16 at +2 by 0.10 eV (2%), and 10 at higher charges by 0.25 eV (5%), and at worst by 0.53 eV. About a tenth of charged sites have a potential that is centred away from the guest, and can be further off. VASP's r²SCAN, at the same structures, differed from 21 energies of solution by a mean of 0.04 eV (1.5%). A search twice as hard found a site over 0.1 eV lower for 16 of 81 charges, and ended that much higher for 3. Real films have rarer and deeper sites, and other defects, than a few small cells do, and their density may differ.", "film_alone": {"atoms_in_a_cell": {"Ge": 34, "S": 68}, "density_g_per_cm3": 2.77, "r²SCAN_permittivity_at_Γ_as_a_median_of_three_cells": {"static": 6.29, "optical": 4.33}, "flaws_summed_over_these_cells": {"Ge with 2 bonds": 3, "Ge with 3 bonds": 2}}, "definitions": "An energy of solution is that of moving one atom from its own crystal (hcp Be, relaxed in each semilocal method on a dense mesh), or from the vacuum, to the lowest site found in a cell. Any electrons go to or from the middle of that method's gap. A real contact sets another Fermi level, and each eV higher adds the charge × 1 eV, so a negative energy needn't mean that the metal dissolves. A charge is the whole cell's, and needn't be the guest's oxidation state. Its images are corrected by Kumagai and Oba's scheme. Charges from 0 to +2 were tried. A learned potential relaxed over 100 starts in a cell, in its voids and its bonds, and at each charge r²SCAN relaxed the lowest few and some others. The guest replaces no atom, so a slow reaction with the film could end lower. A charge has values only if r²SCAN leaves no loose electron, hole or spin in the film in at least half of the cells, though the film's own bonds may take up or give a pair of electrons. A level under 0 or over the gap lies in a band. Two of the film's atoms count as bonded up to 0.33 Å over their covalent radii's sum, unless both are Si, Ge, B or P and they share two or more N, O or C neighbours. A bond is listed as broken or made only if their distance also changes by over 0.5 Å, and a metal's contacts with metals, Si or Ge aren't listed.", "stablest_charge_at_mid-gap": {"r²SCAN": "0", "r²SCAN+rVV10": "0", "PBEsol": "0", "HSE06": "0", "DD-PBE0": "0"}, "its_mean_energy_of_solution_eV": {"from_its_crystal": {"r²SCAN+rVV10": -1.49, "PBEsol": -1.56}, "from_the_free_atom": {"r²SCAN": -5.22, "r²SCAN+rVV10": -5.37, "PBEsol": -5.54, "HSE06": -5.08, "DD-PBE0": -5.08}}, "methods_agree_on": {"the_stablest_charge": true, "the_sign_from_its_crystal": true, "the_sign_from_the_free_atom": true}, "by_charge": {"0": {"mean_from_its_crystal_eV": {"r²SCAN+rVV10": -1.49, "PBEsol": -1.56}, "mean_from_the_free_atom_eV": {"r²SCAN": -5.22, "r²SCAN+rVV10": -5.37, "PBEsol": -5.54, "HSE06": -5.08, "DD-PBE0": -5.08}, "r²SCAN_lowest_sites": {"cell 1": {"from_its_crystal_eV": -1.3, "film's_bonds_changed": {"broken": {"Ge–S": 1}}, "neighbours_Å": "S 2.03, S 2.10, S 2.19, S 2.26", "guest's_Bader_charge_e": 1.67, "cell's_moment_μB": 0, "atoms_within_3.6_Å_of_the_guest_xyz": "S 0.30 -1.96 -0.45; S 0.82 1.52 -1.20; S 0.50 0.24 2.12; S -2.24 0.31 0.02; Ge -1.74 0.41 2.25; Ge -1.48 -2.00 -2.10; Ge 0.27 3.56 -0.43"}, "cell 2": {"film's_bonds_changed": "none", "neighbours_Å": "S 2.14, S 2.16, S 2.18, S 2.19", "guest's_Bader_charge_e": 1.68, "cell's_moment_μB": 0, "atoms_within_3.6_Å_of_the_guest_xyz": "S 1.95 -0.05 -0.88; S -0.47 1.79 1.10; S -0.34 -1.57 1.48; S -1.12 0.38 -1.84; Ge -0.73 2.52 -1.00; Ge 0.88 0.00 -2.87; Ge 2.55 2.33 -0.04; Ge -2.55 -1.21 2.20"}}}, "+1": {"mean_from_its_crystal_eV": {"r²SCAN": -0.73, "r²SCAN+rVV10": -0.78, "PBEsol": -0.68}, "mean_from_the_free_atom_eV": {"r²SCAN": -4.52, "r²SCAN+rVV10": -4.66, "PBEsol": -4.66, "HSE06": -4.34, "DD-PBE0": -4.32}, "r²SCAN_lowest_sites": {"cell 1": {"from_its_crystal_eV": -0.38, "charge_correction_in_that_eV": 0.24, "film's_bonds_changed": {"broken": {"Ge–S": 1}}, "neighbours_Å": "S 2.09, S 2.10, S 2.17, S 2.24", "guest's_Bader_charge_e": 1.68, "cell's_moment_μB": 1.0, "guest's_Hirshfeld_moment_μB": 0.01, "lowest_empty_level": {"share_on_the_guest": 0.01}, "atoms_within_3.6_Å_of_the_guest_xyz": "S 0.34 -2.02 -0.45; S 0.83 1.50 -1.20; S 0.53 0.20 2.10; S -2.22 0.29 0.01; Ge -1.70 0.38 2.26; Ge -1.32 -2.38 -1.97; Ge 0.27 3.55 -0.43"}, "cell 2": {"from_its_crystal_eV": -1.07, "charge_correction_in_that_eV": 0.16, "film's_bonds_changed": {"broken": {"S–S": 1}, "made": {"Ge–S": 1}}, "neighbours_Å": "S 1.99, S 2.00, S 2.11", "guest's_Bader_charge_e": 1.68, "cell's_moment_μB": 1.0}}}, "+2": {"mean_from_its_crystal_eV": {"r²SCAN": 0.24, "r²SCAN+rVV10": 0.19, "PBEsol": 0.07}, "mean_from_the_free_atom_eV": {"r²SCAN": -3.55, "r²SCAN+rVV10": -3.69, "PBEsol": -3.91, "HSE06": -3.43, "DD-PBE0": -3.42}, "r²SCAN_lowest_sites": {"cell 1": {"from_its_crystal_eV": 0.56, "charge_correction_in_that_eV": 0.85, "film's_bonds_changed": "none", "neighbours_Å": "S 2.07, S 2.18, S 2.19, S 2.23", "guest's_Bader_charge_e": 1.68, "cell's_moment_μB": 0, "atoms_within_3.6_Å_of_the_guest_xyz": "S -0.90 1.40 -1.22; S 1.29 -1.18 -1.30; S 0.77 1.11 1.72; S -0.85 -1.77 1.07; Ge 0.12 -0.77 2.86; Ge 0.74 -3.01 -0.06; Ge -2.94 1.84 -0.41"}, "cell 2": {"from_its_crystal_eV": -0.08, "charge_correction_in_that_eV": 0.79, "film's_bonds_changed": {"broken": {"Ge–S": 1}}, "neighbours_Å": "S 2.02, S 2.06, S 2.21, S 2.27", "guest's_Bader_charge_e": 1.67, "cell's_moment_μB": 0, "atoms_within_3.6_Å_of_the_guest_xyz": "S -0.49 1.39 -1.38; S 0.97 -1.61 -0.84; S -2.08 -0.21 0.71; S 1.31 0.61 1.75; Ge -0.91 0.11 -3.12; Ge 0.84 -3.24 0.73; Ge -2.28 1.63 2.07; Ge -0.55 -2.97 -1.91"}}}}, "doubts": ["Some of these results are doubtful; see the notes after them."], "notes_on_the_results": {"doubts": ["No lower charge than the stablest was tried.", "At charge 0 in cell 1, the guest binds to or undoes a flaw of the cell's own (Ge with 2 bonds), which may hold some of the charge, and may be rarer in a real film.", "At charge 0 in cell 2, the film ends 0.37 eV lower in r²SCAN once the guest is taken out again, and that gain isn't counted.", "At charge +1 in cell 1, the guest binds to or undoes a flaw of the cell's own (Ge with 2 bonds), which may hold some of the charge, and may be rarer in a real film.", "At charge +1 in cell 2, in r²SCAN, r²SCAN+rVV10 and PBEsol, a hole lies in the film, or in a new bond between its anions.", "At charge +1 in cell 2, in HSE06 and DD-PBE0, much of the spin lies in the film, away from the guest.", "At charge +1 in cell 2, the guest binds to or undoes a flaw of the cell's own (Ge with 3 bonds), which may hold some of the charge, and may be rarer in a real film.", "At charge +2 in cell 1, the guest binds to or undoes a flaw of the cell's own (Ge with 2 bonds), which may hold some of the charge, and may be rarer in a real film."]}, "run_times": ["the guest's starting places, by geometry alone, 2 runs: 9 s each on 4 vCPUs (AMD EPYC 9755).", "relaxations with a learned potential, and not DFT, 12 runs (103 atoms): 3 to 23 s each on one shared H100.", "relaxations at each charge, in r²SCAN at the searches' cutoff, in our DFT code, 2 runs (103 atoms): 63 to 68 s each on one H100.", "single points in r²SCAN, then r²SCAN+rVV10, then PBEsol, with the search for lower states, in our DFT code, 8 runs (102 to 103 atoms): 80 to 656 s each on 8 vCPUs (AMD EPYC, AMD EPYC 9755).", "single points in HSE06, then DD-PBE0, with the search for lower states, in our DFT code, 2 runs (102 atoms): 15 to 22 s each on one H200.", "single points in HSE06, then DD-PBE0, with the search for lower states, in our DFT code, 6 runs (103 atoms): 17 to 35 s each on one H100.", "relaxations of the film with the guest taken out, in r²SCAN at the searches' cutoff, in our DFT code, 2 runs (102 atoms): 543 to 683 s each on 4 vCPUs (AMD EPYC 9755).", "single points in r²SCAN, with the search for lower states, in our DFT code, 2 runs (102 atoms): 175 to 360 s each on 8 vCPUs (AMD EPYC 9755).", "the free atom in r²SCAN, in our DFT code (1 atoms): 161 s on 8 vCPUs (AMD EPYC).", "the free atom in r²SCAN+rVV10, in our DFT code (1 atoms): 165 s on 8 vCPUs (AMD EPYC).", "the free atom in PBEsol, in our DFT code (1 atoms): 28 s on 8 vCPUs (AMD EPYC).", "the free atom in HSE06, in our DFT code (1 atoms): 61 s on 8 vCPUs (AMD EPYC).", "the free atom in DD-PBE0, in our DFT code (1 atoms): 38 s on 8 vCPUs (AMD EPYC 9755).", "the guest's own crystal, relaxed in r²SCAN, in our DFT code (2 atoms): 19 s on 8 vCPUs (AMD EPYC).", "the guest's own crystal, relaxed in r²SCAN+rVV10, in our DFT code (2 atoms): 23 s on 8 vCPUs (AMD EPYC).", "the guest's own crystal, relaxed in PBEsol, in our DFT code (2 atoms): 16 s on 8 vCPUs (AMD EPYC)."]}